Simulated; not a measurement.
{"formula": "Zr3O3N2", "space_group": "Cmcm", "property": "point defect", "of": {"defect": "interstitial O"}, "method": {"name": "r²SCAN supercell at one k-point, searched from several starting structures in PBEsol, corrected for its size, and set against HSE06's band edges", "program": "VASP 6.6.1, with our DFT code for the band edges and the permittivity, and pydefect 0.10.1 for the correction"}, "notes": ["Charges from +2 to −2 were calculated, in a supercell of 80 atoms whose images lie 10.6 Å apart. There, at one mean-value k-point, away from Γ, VASP relaxed 18 defect structures with PBEsol, and then, with r²SCAN, the best at each charge that the defect held. A relaxation stops, often at its first step in the second functional, once it is predicted to gain under 4 meV more in the first or 8 meV in the second, and that gain is counted. One that runs out of steps may have up to 50 meV left. The size correction (after Kumagai and Oba) uses a static permittivity of 13 to 25 by axis.", "The remaining notes are on the crystal's structure and ground state.", "The gap in r²SCAN is typically 20 to 30% too narrow, by our tests."], "caution": "Some of these results are doubtful; see the notes after them.", "values": {"host_band_gap_eV": 4.08, "stable_charges": [2, 1, 0, -2], "transition_levels": [{"charges": "+2/+1", "above_valence_band_eV": 0.54, "below_conduction_band_eV": 3.53}, {"charges": "+1/0", "above_valence_band_eV": 0.69, "below_conduction_band_eV": 3.39}, {"charges": "0/-2", "above_valence_band_eV": 1.75, "below_conduction_band_eV": 2.33}], "formation_energy_with_fermi_level_at_valence_band_top_eV": {"+2": 2.5, "+1": 3.04, "0": 3.73, "-2": 7.22}, "formation_energy_with_fermi_level_in_mid_gap_eV": 3.14, "growth_for_these_energies": {"favours_the_defect": "most", "chemical_potentials_from_elements_at_0_K_eV": {"O": -4.16}, "in_equilibrium_with": ["the phases into which the crystal would decompose, in its place", "N₂ gas at 1000 K and 1 bar", "solid ZrO₂ from the Materials Project", "solid Zr₂ON₂ from the Materials Project"]}, "opposite_growth": {"chemical_potentials_from_elements_at_0_K_eV": {"O": -4.21}, "in_equilibrium_with": ["the phases into which the crystal would decompose, in its place", "solid Zr₂ON₂ from the Materials Project", "solid ZrN from our own calculations"], "adds_to_formation_energy_eV": 0.05}, "unpaired_electrons": {"+2": 2, "+1": 1, "0": 0, "-2": 0}, "capture_of_a_carrier": {"charge_before": 1, "captures": "electron", "zero_phonon_line_eV": 3.39, "relaxation_energy_eV": 1.02, "mean_phonon_energy_meV": 78, "huang_rhys_factor": 13.1, "classical_barrier_to_nonradiative_capture_eV": 1.39, "emission_peak_if_radiative_eV": 2.38, "emission_width_at_300_K_eV": 0.7}}, "structure": {"cell": {"a": 4.048, "b": 10.643, "c": 10.646}, "sites": [["Zr", "4c", 0, 0.1909, 0.25], ["Zr", "8f", 0, 0.1434, 0.5577], ["O", "4c", 0, 0.753, 0.25], ["O", "8f", 0, 0.0436, 0.1156], ["N", "8f", 0, 0.2987, 0.0789]], "relaxed_in": "r²SCAN", "starting_structure": "a calculated one from the Materials Project"}, "ground_state": {"method": "r²SCAN", "program": "our DFT code", "energy_above_hull_meV_per_atom": 7, "magnetic_order": "none"}, "notes_on_the_results": {"notes": ["Aligned by the mean electrostatic potential, HSE06's valence-band top lies 0.53 eV below r²SCAN's, and its conduction-band bottom 0.30 eV above r²SCAN's, whose gap is 3.25 eV with the supercell's settings. Unless it is said below, a deep level stays put while those edges move, so its depth changes by that edge's shift.", "The level (0/−2) takes more than one electron at once (negative U), and there the charge −1 lies 0.74 eV higher with its hole self-trapped (and its self-interaction taken out).", "At a charge of −2, it has 2 Zr at 1.99 Å. At a charge of 0, it has 1 N at 1.42 Å. At a charge of +1, with one unpaired electron and 74% of the atoms' spin on one N and one O, it has 1 N at 1.36 Å. At a charge of +2, with two unpaired electrons and 74% of the atoms' spin on one N and one O, it has 1 N at 1.29 Å.", "These energies put the crystal 7 meV per atom above its competing phases of other formulas, which is within the functional's error, so it is taken as level with them, which narrows the chemical potentials' range or fixes them. From its element at 0 K, whatever else that would form, it costs 4.16 eV less.", "At a charge of +1 the defect can capture an electron from the conduction-band bottom, which frees 3.39 eV. The atoms then move, by 1.9 amu^½ Å in mass-weighted distance, and give 1.02 eV to phonons, so the emission peaks at 2.38 eV. Of that relaxation, 0.24 eV is the correction for the cell's size, mostly for the ions' polarisation beyond it. The motion and its forces are only those within the cell. By the forces that set off that motion, the phonons' mean energy is 78 meV, and so the Huang–Rhys factor is 13. That makes the band 0.66 eV wide at half its height in the cold, and 0.70 eV at 300 K. The two states' parabolas cross 1.4 eV up, which is the classical barrier to capture without light. Any error in HSE06's gap passes into these energies. Stiff modes rule the phonons' mean energy, so the Huang–Rhys factor is a lower bound. In our tests in GaN, this method's emission peaks were 0.15 to 0.9 eV too low.", "With the Fermi level at the valence-band top, the formation energy is 6.22 eV at a charge of −1. By these runs that charge is never stable.", "N₂ and O₂ are taken as no richer than at 1000 K and 1 bar, and all else is at 0 K. With the Fermi level less than 0.47 eV below the conduction-band bottom its energy is below zero, so it would form until it had pushed the Fermi level back.", "The charge +1 is stable by only 0.07 eV, which is within this method's error, so it may not be stable at all. Each charge's spin was chosen at a k-point that splits degenerate levels, and in PBEsol unless another came close there, so a higher one may be the true one. Only its likeliest places were calculated, so a lower one may have been missed. Only the nearest neighbours are listed, so longer bonds may be left out. HSE06 often makes so wide a gap too narrow, by a few tenths of an eV or, in the widest, by over 2 eV, so levels may lie further from one edge or both than is given, and one just inside the true gap may be missed. The edges' error also passes into the formation energies of charged states, and of those with a shallow or localised carrier.", "Another form of this crystal is 4 meV per atom lower, so this one may be unstable to a distortion that this supercell can't hold."], "on_the_method": {"known_error": "This sort of defect wasn't checked systematically, but donors' levels deeper than 0.1 eV were 0.4 eV from measured ones on average, and anion vacancies' 0.6 eV; formation energies were 0.5 eV off for Schottky and Frenkel pairs, nearly all in halides, and a like calculation of neutral oxygen vacancies was 0.8 eV off."}}, "run_times": {"this_property": ["Our DFT code, r²SCAN single point (16 atoms, 48 k-points): 5 s on 4 vCPUs (AMD EPYC 9R45).", "Our DFT code, HSE06 single point with band energies (16 atoms, 24 k-points, bands at 2 k-points): 43 s on 16 vCPUs (Intel Xeon).", "Our DFT code, r²SCAN single point with band energies (16 atoms, 96 k-points, bands at 4 k-points): 10 s on 4 vCPUs (AMD EPYC 9R45).", "Our DFT code, r²SCAN DFPT Γ-point phonons, permittivity and Born charges with their ground state (16 atoms, 48 k-points, further k-points of its own for the field's response): 45 s on 16 vCPUs (AMD EPYC).", "pydefect, finite-size charge corrections, 24 runs: 2 to 5 s each on 4 vCPUs, summing to 65 s.", "Its runs, timed or not, include those on the perfect crystal, and any on an element, but not those behind its hull of competing phases."]}}